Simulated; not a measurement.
{"series": "abstraction by a radical, as the face changes (reaction: SiH₃(g) + Cl* → SiH₃Cl(g); crystal: Si; cover of the other sites: Cl)", "what_changes": "the face", "about": "These values are gathered from the members' own records, and the series may have further members that aren't given here. A pair of members is compared in the methods that have both. The methods disagree on it if two put it in opposite orders, each by more than any stated margin, and it's otherwise too close to tell if one is within that margin. Signs are counted likewise. A percentage is null where the mean size is within the margin. Agreement between methods doesn't show that they're right.", "quantities": [{"quantity": "the barrier from the lowest earlier minimum on the surface to the saddle, in eV", "methods_and_checks": ["Plane-wave PAW DFT on slabs in the DFT code, with no zero-point terms. A learned potential proposed the structures, r²SCAN+rVV10 converged them, and any other method is a single point on those. This sort of step missed our check against measurements. Against 3 measured activation energies for an H atom to take hydrogen from silicon or diamond, with zero-point terms added and the lowest of our mechanisms for each, r²SCAN+rVV10 was off by 0.15 eV on average (131% of their mean size), and too low in each. Most of that error is diamond's, as silicon has almost no barrier. RPBE has no dispersion term, so can put a state that dispersion binds, as it does a large adsorbed molecule, far too high. The methods' agreement is therefore also counted without it. A value “on a cluster” is a hybrid's on the slab, corrected to the named method on a cluster that is cut from it, and so isn't independent of that hybrid's."], "members": [{"member": "(001)-2×1 with rebonded SB steps, at a surface Si atom that is rebonded to a step", "note": "Its own record lists a doubt. The program warned of one of its states in HSE06-D3(BJ).", "r²SCAN+rVV10": 0.17, "HSE06-D3(BJ)": 0.2, "rev-vdW-DF2": 0.15, "RPBE": -0.03}, {"member": "(001)-2×1, at a surface Si atom", "note": "Its own record lists a doubt.", "r²SCAN+rVV10": 0.12, "CCSD(T) on a cluster": 0.29, "HSE06-D3(BJ)": 0.16, "rev-vdW-DF2": 0.03, "RPBE": 0.14, "ωB97M-V on a cluster": 0.25}, {"member": "(110), at a surface Si atom", "note": "Its own record lists a doubt.", "r²SCAN+rVV10": 0.07, "CCSD(T) on a cluster": 0.23, "HSE06-D3(BJ)": 0.12, "rev-vdW-DF2": -0.02, "RPBE": 0.07, "ωB97M-V on a cluster": 0.19}], "agreement": {"margin": 0.03, "all methods but RPBE and CCSD(T) on a cluster and ωB97M-V on a cluster": {"on_each_member's_sign": {"agree": 1, "disagree": 0, "too_close_to_tell": 2}, "on_each_pair's_order": {"agree": 3, "disagree": 0}}, "all methods": {"on_each_member's_sign": {"agree": 0, "disagree": 0, "too_close_to_tell": 3}, "on_each_pair's_order": {"agree": 1, "disagree": 2}}, "HSE06-D3(BJ) against r²SCAN+rVV10": {"on_each_member's_sign": {"agree": 3, "disagree": 0}, "on_each_pair's_order": {"agree": 3, "disagree": 0}, "mean_difference": 0.04, "mean_absolute_difference_as_percent_of_the_mean_size": 33.3, "mean_absolute_difference_in_changes_between_members_as_percent_of_their_mean_size": 20.0}, "rev-vdW-DF2 against r²SCAN+rVV10": {"on_each_member's_sign": {"agree": 1, "disagree": 0, "too_close_to_tell": 2}, "on_each_pair's_order": {"agree": 3, "disagree": 0}, "mean_difference": -0.0667, "mean_absolute_difference_as_percent_of_the_mean_size": 55.6, "mean_absolute_difference_in_changes_between_members_as_percent_of_their_mean_size": 70.0}, "RPBE against r²SCAN+rVV10": {"on_each_member's_sign": {"agree": 2, "disagree": 0, "too_close_to_tell": 1}, "on_each_pair's_order": {"agree": 1, "disagree": 2}, "mean_difference": -0.06, "mean_absolute_difference_as_percent_of_the_mean_size": 61.1, "mean_absolute_difference_in_changes_between_members_as_percent_of_their_mean_size": 220.0}, "CCSD(T) on a cluster against r²SCAN+rVV10": {"on_each_member's_sign": {"agree": 2, "disagree": 0}, "on_each_pair's_order": {"agree": 1, "disagree": 0}, "mean_difference": 0.165, "mean_absolute_difference_as_percent_of_the_mean_size": 173.7, "mean_absolute_difference_in_changes_between_members_as_percent_of_their_mean_size": 20.0}, "ωB97M-V on a cluster against r²SCAN+rVV10": {"on_each_member's_sign": {"agree": 2, "disagree": 0}, "on_each_pair's_order": {"agree": 1, "disagree": 0}, "mean_difference": 0.125, "mean_absolute_difference_as_percent_of_the_mean_size": 131.6, "mean_absolute_difference_in_changes_between_members_as_percent_of_their_mean_size": 20.0}}}, {"quantity": "the largest rise on the whole way from the reactants to the products, any desorption included, in eV", "methods_and_checks": ["Plane-wave PAW DFT on slabs in the DFT code, with no zero-point terms. A learned potential proposed the structures, r²SCAN+rVV10 converged them, and any other method is a single point on those. This sort of step missed our check against measurements. Against 3 measured activation energies for an H atom to take hydrogen from silicon or diamond, with zero-point terms added and the lowest of our mechanisms for each, r²SCAN+rVV10 was off by 0.15 eV on average (131% of their mean size), and too low in each. Most of that error is diamond's, as silicon has almost no barrier. RPBE has no dispersion term, so can put a state that dispersion binds, as it does a large adsorbed molecule, far too high. The methods' agreement is therefore also counted without it. A value “on a cluster” is a hybrid's on the slab, corrected to the named method on a cluster that is cut from it, and so isn't independent of that hybrid's."], "members": [{"member": "(001)-2×1 with rebonded SB steps, at a surface Si atom that is rebonded to a step", "note": "Its own record lists a doubt.", "r²SCAN+rVV10": 0.37, "CCSD(T) on a cluster": 0.41, "HSE06-D3(BJ)": 0.49, "rev-vdW-DF2": 0.37, "RPBE": 0.04, "ωB97M-V on a cluster": 0.45}, {"member": "(001)-2×1, at a surface Si atom", "note": "Its own record lists a doubt.", "r²SCAN+rVV10": 0.25, "CCSD(T) on a cluster": 0.29, "HSE06-D3(BJ)": 0.33, "rev-vdW-DF2": 0.26, "RPBE": 0.2, "ωB97M-V on a cluster": 0.31}, {"member": "(110), at a surface Si atom", "note": "Its own record lists a doubt.", "r²SCAN+rVV10": 0.3, "CCSD(T) on a cluster": 0.32, "HSE06-D3(BJ)": 0.36, "rev-vdW-DF2": 0.29, "RPBE": 0.15, "ωB97M-V on a cluster": 0.33}], "agreement": {"margin": 0.03, "all methods but CCSD(T) on a cluster and RPBE and ωB97M-V on a cluster": {"on_each_member's_sign": {"agree": 3, "disagree": 0}, "on_each_pair's_order": {"agree": 2, "disagree": 0, "too_close_to_tell": 1}}, "all methods": {"on_each_member's_sign": {"agree": 3, "disagree": 0}, "on_each_pair's_order": {"agree": 0, "disagree": 3}}, "HSE06-D3(BJ) against r²SCAN+rVV10": {"on_each_member's_sign": {"agree": 3, "disagree": 0}, "on_each_pair's_order": {"agree": 2, "disagree": 0, "too_close_to_tell": 1}, "mean_difference": 0.0867, "mean_absolute_difference_as_percent_of_the_mean_size": 28.3, "mean_absolute_difference_in_changes_between_members_as_percent_of_their_mean_size": 50.0}, "rev-vdW-DF2 against r²SCAN+rVV10": {"on_each_member's_sign": {"agree": 3, "disagree": 0}, "on_each_pair's_order": {"agree": 2, "disagree": 0, "too_close_to_tell": 1}, "mean_difference": 0.0, "mean_absolute_difference_as_percent_of_the_mean_size": 2.2, "mean_absolute_difference_in_changes_between_members_as_percent_of_their_mean_size": 16.7}, "CCSD(T) on a cluster against r²SCAN+rVV10": {"on_each_member's_sign": {"agree": 3, "disagree": 0}, "on_each_pair's_order": {"agree": 2, "disagree": 0, "too_close_to_tell": 1}, "mean_difference": 0.0333, "mean_absolute_difference_as_percent_of_the_mean_size": 10.9, "mean_absolute_difference_in_changes_between_members_as_percent_of_their_mean_size": 16.7}, "RPBE against r²SCAN+rVV10": {"on_each_member's_sign": {"agree": 3, "disagree": 0}, "on_each_pair's_order": {"agree": 0, "disagree": 3}, "mean_difference": -0.177, "mean_absolute_difference_as_percent_of_the_mean_size": 57.6, "mean_absolute_difference_in_changes_between_members_as_percent_of_their_mean_size": 233.3}, "ωB97M-V on a cluster against r²SCAN+rVV10": {"on_each_member's_sign": {"agree": 3, "disagree": 0}, "on_each_pair's_order": {"agree": 2, "disagree": 0, "too_close_to_tell": 1}, "mean_difference": 0.0567, "mean_absolute_difference_as_percent_of_the_mean_size": 18.5, "mean_absolute_difference_in_changes_between_members_as_percent_of_their_mean_size": 41.7}}}, {"quantity": "the saddle's energy from the gas, in eV", "methods_and_checks": ["Plane-wave PAW DFT on slabs in the DFT code, with no zero-point terms. A learned potential proposed the structures, r²SCAN+rVV10 converged them, and any other method is a single point on those. This sort of step missed our check against measurements. Against 3 measured activation energies for an H atom to take hydrogen from silicon or diamond, with zero-point terms added and the lowest of our mechanisms for each, r²SCAN+rVV10 was off by 0.15 eV on average (131% of their mean size), and too low in each. Most of that error is diamond's, as silicon has almost no barrier. RPBE has no dispersion term, so can put a state that dispersion binds, as it does a large adsorbed molecule, far too high. The methods' agreement is therefore also counted without it. A value “on a cluster” is a hybrid's on the slab, corrected to the named method on a cluster that is cut from it, and so isn't independent of that hybrid's."], "members": [{"member": "(001)-2×1 with rebonded SB steps, at a surface Si atom that is rebonded to a step", "note": "Its own record lists a doubt.", "r²SCAN+rVV10": -0.57, "HSE06-D3(BJ)": -0.66, "rev-vdW-DF2": -0.69, "RPBE": -0.08}, {"member": "(001)-2×1, at a surface Si atom", "note": "Its own record lists a doubt.", "r²SCAN+rVV10": -0.01, "CCSD(T) on a cluster": 0.14, "HSE06-D3(BJ)": -0.02, "rev-vdW-DF2": -0.12, "RPBE": 0.2, "ωB97M-V on a cluster": 0.1}, {"member": "(110), at a surface Si atom", "note": "Its own record lists a doubt.", "r²SCAN+rVV10": -0.09, "CCSD(T) on a cluster": 0.06, "HSE06-D3(BJ)": -0.08, "rev-vdW-DF2": -0.2, "RPBE": 0.15, "ωB97M-V on a cluster": 0.03}], "agreement": {"margin": 0.03, "all methods but RPBE and CCSD(T) on a cluster and ωB97M-V on a cluster": {"on_each_member's_sign": {"agree": 2, "disagree": 0, "too_close_to_tell": 1}, "on_each_pair's_order": {"agree": 3, "disagree": 0}}, "all methods": {"on_each_member's_sign": {"agree": 1, "disagree": 2}, "on_each_pair's_order": {"agree": 3, "disagree": 0}}, "HSE06-D3(BJ) against r²SCAN+rVV10": {"on_each_member's_sign": {"agree": 2, "disagree": 0, "too_close_to_tell": 1}, "on_each_pair's_order": {"agree": 3, "disagree": 0}, "mean_difference": -0.03, "mean_absolute_difference_as_percent_of_the_mean_size": 16.4, "mean_absolute_difference_in_changes_between_members_as_percent_of_their_mean_size": 17.9}, "rev-vdW-DF2 against r²SCAN+rVV10": {"on_each_member's_sign": {"agree": 2, "disagree": 0, "too_close_to_tell": 1}, "on_each_pair's_order": {"agree": 3, "disagree": 0}, "mean_difference": -0.113, "mean_absolute_difference_as_percent_of_the_mean_size": 50.7, "mean_absolute_difference_in_changes_between_members_as_percent_of_their_mean_size": 1.8}, "RPBE against r²SCAN+rVV10": {"on_each_member's_sign": {"agree": 1, "disagree": 1, "too_close_to_tell": 1}, "on_each_pair's_order": {"agree": 3, "disagree": 0}, "mean_difference": 0.313, "mean_absolute_difference_as_percent_of_the_mean_size": 140.3, "mean_absolute_difference_in_changes_between_members_as_percent_of_their_mean_size": 50.0}, "CCSD(T) on a cluster against r²SCAN+rVV10": {"on_each_member's_sign": {"agree": 0, "disagree": 1, "too_close_to_tell": 1}, "on_each_pair's_order": {"agree": 1, "disagree": 0}, "mean_difference": 0.15, "mean_absolute_difference_as_percent_of_the_mean_size": 300.0, "mean_absolute_difference_in_changes_between_members_as_percent_of_their_mean_size": 0.0}, "ωB97M-V on a cluster against r²SCAN+rVV10": {"on_each_member's_sign": {"agree": 0, "disagree": 0, "too_close_to_tell": 2}, "on_each_pair's_order": {"agree": 1, "disagree": 0}, "mean_difference": 0.115, "mean_absolute_difference_as_percent_of_the_mean_size": 230.0, "mean_absolute_difference_in_changes_between_members_as_percent_of_their_mean_size": 12.5}}}, {"quantity": "the adsorption energy, in eV", "methods_and_checks": ["Plane-wave PAW DFT on slabs in the DFT code, with no zero-point terms. A learned potential proposed the structures, r²SCAN+rVV10 converged them, and any other method is a single point on those. This sort of step missed our check against measurements. Against 3 measured activation energies for an H atom to take hydrogen from silicon or diamond, with zero-point terms added and the lowest of our mechanisms for each, r²SCAN+rVV10 was off by 0.15 eV on average (131% of their mean size), and too low in each. Most of that error is diamond's, as silicon has almost no barrier. RPBE has no dispersion term, so can put a state that dispersion binds, as it does a large adsorbed molecule, far too high. The methods' agreement is therefore also counted without it. A value “on a cluster” is a hybrid's on the slab, corrected to the named method on a cluster that is cut from it, and so isn't independent of that hybrid's."], "members": [{"member": "(001)-2×1 with rebonded SB steps, at a surface Si atom that is rebonded to a step", "note": "Its own record lists a doubt. In its adsorbed state the surface is already a radical, so the gas has begun to react. The program warned of one of its states in HSE06-D3(BJ).", "r²SCAN+rVV10": -0.75, "HSE06-D3(BJ)": -0.86, "rev-vdW-DF2": -0.85, "RPBE": 0.04}, {"member": "(001)-2×1, at a surface Si atom", "note": "Its own record lists a doubt.", "r²SCAN+rVV10": -0.13, "CCSD(T) on a cluster": -0.15, "HSE06-D3(BJ)": -0.18, "rev-vdW-DF2": -0.15, "RPBE": 0.06, "ωB97M-V on a cluster": -0.15}, {"member": "(110), at a surface Si atom", "note": "Its own record lists a doubt.", "r²SCAN+rVV10": -0.16, "CCSD(T) on a cluster": -0.17, "HSE06-D3(BJ)": -0.2, "rev-vdW-DF2": -0.18, "RPBE": 0.08, "ωB97M-V on a cluster": -0.16}], "agreement": {"margin": 0.03, "all methods but RPBE and CCSD(T) on a cluster and ωB97M-V on a cluster": {"on_each_member's_sign": {"agree": 3, "disagree": 0}, "on_each_pair's_order": {"agree": 2, "disagree": 0, "too_close_to_tell": 1}}, "all methods": {"on_each_member's_sign": {"agree": 0, "disagree": 3}, "on_each_pair's_order": {"agree": 1, "disagree": 0, "too_close_to_tell": 2}}, "HSE06-D3(BJ) against r²SCAN+rVV10": {"on_each_member's_sign": {"agree": 3, "disagree": 0}, "on_each_pair's_order": {"agree": 2, "disagree": 0, "too_close_to_tell": 1}, "mean_difference": -0.0667, "mean_absolute_difference_as_percent_of_the_mean_size": 19.2, "mean_absolute_difference_in_changes_between_members_as_percent_of_their_mean_size": 11.3}, "rev-vdW-DF2 against r²SCAN+rVV10": {"on_each_member's_sign": {"agree": 3, "disagree": 0}, "on_each_pair's_order": {"agree": 2, "disagree": 0, "too_close_to_tell": 1}, "mean_difference": -0.0467, "mean_absolute_difference_as_percent_of_the_mean_size": 13.5, "mean_absolute_difference_in_changes_between_members_as_percent_of_their_mean_size": 12.9}, "RPBE against r²SCAN+rVV10": {"on_each_member's_sign": {"agree": 0, "disagree": 3}, "on_each_pair's_order": {"agree": 1, "disagree": 0, "too_close_to_tell": 2}, "mean_difference": 0.407, "mean_absolute_difference_as_percent_of_the_mean_size": 117.3, "mean_absolute_difference_in_changes_between_members_as_percent_of_their_mean_size": 96.8}, "CCSD(T) on a cluster against r²SCAN+rVV10": {"on_each_member's_sign": {"agree": 2, "disagree": 0}, "on_each_pair's_order": {"agree": 0, "disagree": 0, "too_close_to_tell": 1}, "mean_difference": -0.015, "mean_absolute_difference_as_percent_of_the_mean_size": 10.3, "mean_absolute_difference_in_changes_between_members_as_percent_of_their_mean_size": null}, "ωB97M-V on a cluster against r²SCAN+rVV10": {"on_each_member's_sign": {"agree": 2, "disagree": 0}, "on_each_pair's_order": {"agree": 0, "disagree": 0, "too_close_to_tell": 1}, "mean_difference": -0.01, "mean_absolute_difference_as_percent_of_the_mean_size": 6.9, "mean_absolute_difference_in_changes_between_members_as_percent_of_their_mean_size": null}}}, {"quantity": "the reaction energy, in eV", "methods_and_checks": ["Plane-wave PAW DFT on slabs in the DFT code, with no zero-point terms. A learned potential proposed the structures, r²SCAN+rVV10 converged them, and any other method is a single point on those. This sort of step missed our check against measurements. Against 3 measured activation energies for an H atom to take hydrogen from silicon or diamond, with zero-point terms added and the lowest of our mechanisms for each, r²SCAN+rVV10 was off by 0.15 eV on average (131% of their mean size), and too low in each. Most of that error is diamond's, as silicon has almost no barrier. RPBE has no dispersion term, so can put a state that dispersion binds, as it does a large adsorbed molecule, far too high. The methods' agreement is therefore also counted without it. A value “on a cluster” is a hybrid's on the slab, corrected to the named method on a cluster that is cut from it, and so isn't independent of that hybrid's."], "members": [{"member": "(001)-2×1 with rebonded SB steps, at a surface Si atom that is rebonded to a step", "note": "Its own record lists a doubt.", "r²SCAN+rVV10": -0.49, "CCSD(T) on a cluster": -0.55, "HSE06-D3(BJ)": -0.51, "rev-vdW-DF2": -0.49, "RPBE": -0.66, "ωB97M-V on a cluster": -0.55}, {"member": "(001)-2×1, at a surface Si atom", "note": "Its own record lists a doubt.", "r²SCAN+rVV10": -0.49, "CCSD(T) on a cluster": -0.54, "HSE06-D3(BJ)": -0.5, "rev-vdW-DF2": -0.5, "RPBE": -0.71, "ωB97M-V on a cluster": -0.54}, {"member": "(110), at a surface Si atom", "note": "Its own record lists a doubt.", "r²SCAN+rVV10": -1.04, "CCSD(T) on a cluster": -1.06, "HSE06-D3(BJ)": -1.03, "rev-vdW-DF2": -1.09, "RPBE": -1.5, "ωB97M-V on a cluster": -1.06}], "agreement": {"margin": 0.03, "all methods but CCSD(T) on a cluster and RPBE and ωB97M-V on a cluster": {"on_each_member's_sign": {"agree": 3, "disagree": 0}, "on_each_pair's_order": {"agree": 2, "disagree": 0, "too_close_to_tell": 1}}, "all methods": {"on_each_member's_sign": {"agree": 3, "disagree": 0}, "on_each_pair's_order": {"agree": 2, "disagree": 0, "too_close_to_tell": 1}}, "HSE06-D3(BJ) against r²SCAN+rVV10": {"on_each_member's_sign": {"agree": 3, "disagree": 0}, "on_each_pair's_order": {"agree": 2, "disagree": 0, "too_close_to_tell": 1}, "mean_difference": -0.00667, "mean_absolute_difference_as_percent_of_the_mean_size": 2.0, "mean_absolute_difference_in_changes_between_members_as_percent_of_their_mean_size": 5.5}, "rev-vdW-DF2 against r²SCAN+rVV10": {"on_each_member's_sign": {"agree": 3, "disagree": 0}, "on_each_pair's_order": {"agree": 2, "disagree": 0, "too_close_to_tell": 1}, "mean_difference": -0.02, "mean_absolute_difference_as_percent_of_the_mean_size": 3.0, "mean_absolute_difference_in_changes_between_members_as_percent_of_their_mean_size": 9.1}, "CCSD(T) on a cluster against r²SCAN+rVV10": {"on_each_member's_sign": {"agree": 3, "disagree": 0}, "on_each_pair's_order": {"agree": 2, "disagree": 0, "too_close_to_tell": 1}, "mean_difference": -0.0433, "mean_absolute_difference_as_percent_of_the_mean_size": 6.4, "mean_absolute_difference_in_changes_between_members_as_percent_of_their_mean_size": 7.3}, "RPBE against r²SCAN+rVV10": {"on_each_member's_sign": {"agree": 3, "disagree": 0}, "on_each_pair's_order": {"agree": 2, "disagree": 0, "too_close_to_tell": 1}, "mean_difference": -0.283, "mean_absolute_difference_as_percent_of_the_mean_size": 42.1, "mean_absolute_difference_in_changes_between_members_as_percent_of_their_mean_size": 52.7}, "ωB97M-V on a cluster against r²SCAN+rVV10": {"on_each_member's_sign": {"agree": 3, "disagree": 0}, "on_each_pair's_order": {"agree": 2, "disagree": 0, "too_close_to_tell": 1}, "mean_difference": -0.0433, "mean_absolute_difference_as_percent_of_the_mean_size": 6.4, "mean_absolute_difference_in_changes_between_members_as_percent_of_their_mean_size": 7.3}}}]}